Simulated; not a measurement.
{"formula": "C13H14O3S2", "space_group": "P2_1", "property": "refractive index and optical absorption", "method": {"name": "r²SCAN+rVV10 by independent particles, moved to HSE06's gap, without excitons, local fields, phonons or spin–orbit coupling", "program": "dft", "known_error": "In our tests on three crystals of molecules or rare-gas atoms the refractive index was 6 to 9% too high, partly because their relaxed cells are denser than the measured ones."}, "notes": ["Local fields, which are strong in a molecule or a molecular ion, would lower the index most along its bonds, and can halve the birefringence, though they hardly changed a carbonate's.", "The onsets rest on HSE06's gap, which is too narrow in such crystals, and leave out excitons, which lower a real edge and so take back much of that error, or reverse it. In our two tests, that gap lay 0.3 and 0.4 eV above the measured edge of absorption.", "Coordinates of k are in the reciprocal axes of the conventional cell.", "The remaining notes are on the crystal's structure and ground state.", "In a crystal of molecules, the gap in r²SCAN+rVV10 was typically 35 to 45% narrower than by G₀W₀ in our tests."], "structure": {"cell": {"a": 8.469, "b": 5.902, "c": 12.976, "beta": 99.17}, "sites": [["C", "2a", 0.0396, 0, 0.3187], ["C", "2a", 0.0572, 0.2089, 0.3689], ["C", "2a", 0.0693, 0.7945, 0.587], ["C", "2a", 0.1022, 0.3764, 0.6878], ["C", "2a", 0.1527, 0.2531, 0.0086], ["C", "2a", 0.1903, 0.2077, 0.1246], ["C", "2a", 0.2122, 0.6741, 0.5916], ["C", "2a", 0.2265, 0.4639, 0.6423], ["C", "2a", 0.2613, 0.1409, 0.9441], ["C", "2a", 0.3479, 0.7674, 0.5435], ["C", "2a", 0.3878, 0.8785, 0.8314], ["C", "2a", 0.3954, 0.2296, 0.9123], ["C", "2a", 0.4676, 0.0802, 0.8481], ["H", "2a", 0.0278, 0.2114, 0.9799], ["H", "2a", 0.0566, 0.9577, 0.5482], ["H", "2a", 0.1141, 0.2139, 0.7272], ["H", "2a", 0.1134, 0.3089, 0.1664], ["H", "2a", 0.1677, 0.3032, 0.3731], ["H", "2a", 0.164, 0.4365, 0.9996], ["H", "2a", 0.3149, 0.2433, 0.1549], ["H", "2a", 0.3375, 0.3696, 0.6475], ["H", "2a", 0.3264, 0.9428, 0.519], ["H", "2a", 0.3647, 0.6695, 0.4744], ["H", "2a", 0.4155, 0.734, 0.7865], ["H", "2a", 0.4396, 0.398, 0.9344], ["H", "2a", 0.4261, 0.6191, 0.1848], ["H", "2a", 0.4602, 0.757, 0.5979], ["O", "2a", 0.1606, 0.9682, 0.143], ["O", "2a", 0.1839, 0.648, 0.2566], ["O", "2a", 0.345, 0.9929, 0.309], ["S", "2a", 0.1974, 0.8901, 0.2616], ["S", "2a", 0.2254, 0.8713, 0.8946]], "relaxed_in": "r²SCAN+rVV10", "starting_structure": "a measured one from the Crystallography Open Database"}, "values": {"refractive_index_at_long_wavelengths": 1.74, "electronic_permittivity": 3.03, "refractive_index_at_589_nm": 1.78, "refractive_index_at_589_nm_by_polarisation": {"at 32° from c": 1.62, "along b": 1.81, "at 23° from a": 1.89}, "birefringence_at_long_wavelengths": 0.24, "birefringence_at_589_nm": 0.27, "abbe_number": 27, "onset_of_direct_absorption_at_1_per_μm_eV": 4.48, "onset_above_band_gap_eV": 0.19, "onset_of_direct_absorption_at_10_per_μm_eV": 5.15, "direct_absorption_at_589_nm_per_μm": 0, "efficiency_of_an_ideal_solar_cell_0.5_μm_thick_by_direct_absorption_percent": 0.0}, "ground_state": {"method": "r²SCAN+rVV10", "program": "dft", "energy_above_hull_meV_per_atom": 193, "magnetic_order": "none"}, "notes_on_the_results": {"notes": ["Every transition is moved up by 0.76 eV, which makes the least direct gap 4.32 eV, as in HSE06. The band gap in HSE06 is 4.29 eV, and without phonons nothing is absorbed between the two.", "The transition across r²SCAN+rVV10's least direct gap, at the zone-boundary point k = (0.5, 0, 0), is weak: its Kane energy 2|p|²/m is 0.04 eV, as a mean over polarisations. The first transition at that point whose mean Kane energy is 1 eV or more lies 0.99 eV higher.", "Some polarisation reaches 1 per μm at 4.33 eV, and at 4.56 eV all of them do, a spread of 0.23 eV. The first polarisation lies at 48° from c and the last at 35° from a, 86° apart. In between, the strongest absorption falls back to 1.2 per μm, at 4.43 eV.", "Up to 11 eV, the mean ε₂, smoothed by 0.1 eV, has 5 peaks, of which the lowest in energy and the most prominent are 5.1 at 5.5 eV, 4.7 at 5.9 eV, 1.2 at 7.4 eV and 1.8 at 9.1 eV."]}, "run_times": {"this_property": ["HSE06 single point with band energies (64 atoms, 12 k-points, bands at 6 k-points): 59 s on 16 vCPUs (Intel Xeon).", "r²SCAN+rVV10 single point with independent-particle optics (64 atoms, 32 k-points, 16-point k-mesh for the optics, 251 bands, k·p interpolation between the k-points): 87 s on 16 vCPUs (Intel Xeon).", "r²SCAN+rVV10 single point with independent-particle optics (64 atoms, 32 k-points, 1 k-point for the optics, 97 empty bands): 51 s on 16 vCPUs (Intel Xeon).", "Together these used 53 vCPU-minutes."]}}